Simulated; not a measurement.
{"formula": "DyMn12", "space_group": "I-4m2", "property": "plasma frequency and Fermi velocity", "method": {"name": "r²SCAN", "program": "Our DFT code and BoltzTraP2 26.3.1", "known_error": "In our tests on 28 metals, its plasma frequencies missed the measured ones by 13% in the median and were mostly too high, most of all in the magnets Fe and FeSn, at 1.7 and 2.6 times the measured."}, "notes": ["BoltzTraP2 interpolated the bands from 147 irreducible k-points. The sums over the Fermi surface are at 300 K, without spin–orbit coupling. The plasma frequency is Drude's, unscreened. All electrons are taken to have one mean free path λ, which isn't calculated. Correlations that make electrons heavier are left out.", "These are the figures of the magnetic order that is given, and can change much with that order.", "The remaining notes are on the crystal's structure and ground state.", "Dy is calculated as trivalent, with its 4f electrons held in the core, so their moment and levels are left out. Its PAW file is pslibrary's, regenerated with an added f projector that was set by agreement with VASP.", "r²SCAN can give a metal moments that are too large, or that the real one lacks, and can choose the wrong order.", "r²SCAN's large moments on Mn made several metals' volumes over 5% too large in our tests."], "caution": "The crystal's structure or ground state is in some doubt; see the notes after the results.", "structure": {"cell": {"a": 9.056, "c": 5.036}, "sites": [["Dy", "2a", 0, 0, 0], ["Mn", "8h", 0.2462, 0.7462, 0.25], ["Mn", "8i", 0.2243, 0, 0.5276], ["Mn", "8i", 0.3518, 0, 0.0363]], "relaxed_in": "r²SCAN", "starting_structure": "a measured one from the Crystallography Open Database"}, "values": {"plasma_frequency_eV": 1.22, "rms_fermi_velocity_1e5_m_per_s": 1.72, "resistivity_times_mean_free_path_1e-16_ohm_m2": 60.8, "lowest_plasma_frequency_eV": 0.81, "highest_plasma_frequency_eV": 1.79, "resistivity_times_mean_free_path_along_best_axis_1e-16_ohm_m2": 28.9, "resistivity_times_mean_free_path_along_worst_axis_1e-16_ohm_m2": 135}, "ground_state": {"method": "r²SCAN", "program": "our DFT code", "energy_above_hull_meV_per_atom": 12, "magnetic_order_without_4f_moments": "antiferromagnetic", "kind_of_order_is_decided_in_this_method": false}, "notes_on_the_results": {"notes": ["The plasma frequency is 0.81 eV in the ab plane and 1.79 along c, with a root mean square of 1.22. On their own k-mesh, these sums have 0.31 states per eV and atom at the Fermi level.", "The resistivity times λ is 135 × 10⁻¹⁶ Ω m² in the ab plane and 28.9 along c, with a harmonic mean of 60.8.", "The remaining notes are on the crystal's structure and ground state.", "Its volume ends 18% larger than in the measured structure from which it began, which is beyond the usual error.", "The crystal's relaxation began in space group I4/mmm with 13 atoms in the primitive cell, and didn't keep that symmetry.", "The magnetic order is undecided, since the runs disagree on how the lowest states rank.", "Against the structure on which the magnetic orders were first compared, the lowest one's relaxation strains the crystal by up to 1.8% and shifts atoms by up to 0.19 Å."]}, "run_times": {"this_property": ["Our DFT code, r²SCAN single point with band energies, 7 runs (26 atoms, 250 k-points, spin-polarised): from 2.3 min (bands at 60 k-points) to 4.3 min (bands at 160 k-points) on 16 vCPUs (AMD EPYC), summing to 25 min.", "BoltzTraP2, band interpolation and Boltzmann transport, 3 runs (26 atoms, 22 bands): from 5 s (30 irreducible k-points) to 5 s (147 irreducible k-points) on 4 vCPUs, summing to 15 s.", "Together these used 6.8 vCPU-hours."]}}